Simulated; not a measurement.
{"formula": "Tl2ZrCl6", "space_group": "Fm-3m", "property": "electric field gradients and quadrupole couplings", "method": {"name": "r²SCAN+rVV10", "program": "dft", "known_error": "In our tests on 74 crystals, 83 quadrupole couplings of various elements lay typically 10% from the measured ones, and within 25% four times in five, though small ones can be far off."}, "notes": ["The gradients are for atoms at rest. Vzz is the tensor's principal value of largest size. A coupling is the size of eQVzz/h, for the isotope's tabulated quadrupole moment Q (Stone, IAEA, INDC(NDS)-0833, 2021).", "Spin–orbit coupling is left out, which can move the gradients at and beside Tl. In our tests it moved some heavy elements' by next to nothing, and Bi's in Bi₂Se₃ by over half.", "The remaining notes are on the crystal's structure and ground state.", "The gap of a halide in r²SCAN+rVV10 is typically 25 to 35% too narrow, by our tests."], "values": {"sites": {"Tl": {"Vzz_1e21_V_per_m2": 0.0}, "Zr": {"Vzz_1e21_V_per_m2": 0.0}, "Cl": {"Vzz_1e21_V_per_m2": 2.69, "asymmetry": 0.0, "Vzz_axis": "along ⟨100⟩ (towards a neighbouring Zr)", "isotope": "35Cl", "quadrupole_coupling_size_MHz": 5.32, "highest_NQR_line_MHz": 2.66}}}, "structure": {"cell": {"a": 9.92}, "sites": [["Tl", "8c", 0.25, 0.25, 0.25], ["Zr", "4a", 0, 0, 0], ["Cl", "24e", 0.2483, 0, 0]], "relaxed_in": "r²SCAN+rVV10", "starting_structure": "a calculated one, made by putting other elements into a structure from the Materials Project or the Crystallography Open Database and relaxing it with the learned potential PET-OMat"}, "ground_state": {"method": "r²SCAN+rVV10", "program": "dft", "energy_above_hull_meV_per_atom": 0, "magnetic_order": "none"}, "notes_on_the_results": {"notes": ["Among the atoms of Cl, Vzz lies along 3 different directions.", "By Löwdin's projections, Cl's p orbital along the axis of Vzz holds 1.76 electrons, and the two across it 1.82 each on average. These counts move charge from anions to cations, so they compare only between sites with like neighbours, and to about 0.03 electron. In our tests an imbalance of under 0.2 electron followed the gradient poorly."]}, "run_times": {"this_property": ["r²SCAN+rVV10 single point with electric field gradients (9 atoms, 6×6×6 k-mesh): 13 s on 4 vCPUs (Intel Xeon).", "r²SCAN+rVV10 single point (9 atoms, 6×6×6 k-mesh): 16 s on 4 vCPUs (Intel Xeon).", "Together these used 1.9 vCPU-minutes."]}}